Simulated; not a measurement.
{"formula": "CuAlTeSe", "space_group": "Cc", "property": "point defect", "of": {"defect": "Te on Se's site"}, "method": {"name": "r²SCAN supercell at one k-point, searched from several starting structures in PBEsol, corrected for its size, and set against HSE06's band edges", "program": "VASP 6.6.1, with our DFT code for the band edges and the permittivity, and pydefect 0.10.1 for the correction"}, "notes": ["Charges from +2 to −2 were calculated, in a supercell of 48 atoms whose images lie 10.8 Å apart. There, at one mean-value k-point, away from Γ, VASP relaxed 17 defect structures with PBEsol, and then, with r²SCAN, the best at each charge that the defect held. A relaxation stops, often at its first step in the second functional, once it is predicted to gain under 4 meV more in the first or 8 meV in the second, and that gain is counted. One that runs out of steps may have up to 50 meV left. The size correction (after Kumagai and Oba) uses a static permittivity of 9.6 to 9.9 by axis.", "An electron that might trap itself beside it wasn't sought. Only the nearest neighbours are listed, so longer bonds may be left out.", "The remaining notes are on the crystal's structure and ground state.", "r²SCAN puts Cu's and Ag's filled d levels too high, so such a compound's gap is typically 0.6 to 1.1 eV too narrow, and can close."], "caution": "Some of these results are doubtful; see the notes after them.", "values": {"host_band_gap_eV": 2.16, "stable_charges": [0], "transition_levels": [], "formation_energy_with_fermi_level_at_valence_band_top_eV": {"0": 0.06, "-1": 2.72, "-2": 4.61}, "formation_energy_with_fermi_level_in_mid_gap_eV": 0.06, "growth_for_these_energies": {"favours_the_defect": "most", "chemical_potentials_from_elements_at_0_K_eV": {"Te": -0.04, "Se": -0.7}, "in_equilibrium_with": ["the phases into which the crystal would decompose, in its place", "solid CuAlSe₂ from the Materials Project", "solid CuAlTe₂ from the Materials Project"]}}, "structure": {"cell": {"a": 8.228, "b": 8.225, "c": 7.037, "beta": 124.99}, "sites": [["Cu", "4a", 0, 0.1375, 0], ["Al", "4a", 0.0245, 0.3869, 0.499], ["Te", "4a", 0.1355, 0.1218, 0.7498], ["Se", "4a", 0.1385, 0.3758, 0.2491]], "relaxed_in": "r²SCAN", "starting_structure": "a calculated one from the Open Quantum Materials Database"}, "ground_state": {"method": "r²SCAN", "program": "our DFT code", "energy_above_hull_meV_per_atom": 16, "magnetic_order": "none"}, "notes_on_the_results": {"notes": ["Aligned by the mean electrostatic potential, HSE06's valence-band top lies 0.59 eV below r²SCAN's, and its conduction-band bottom 0.06 eV above r²SCAN's, whose gap is 1.52 eV with the supercell's settings. These values leave out spin–orbit coupling, which narrows the ground state's gap by 0.05 eV. Unless it is said below, a deep level stays put while those edges move, so its depth changes by that edge's shift.", "The defect is neutral at every Fermi level, with no level in the gap. No negative state was found to be stable in the gap (though the crossing (0/−2) lies only 0.12 eV inside the conduction band).", "At a charge of 0, it has 2 Cu at 2.55 Å and 2 Al at 2.59 Å, where Se had 2 Al at 2.43 Å and 2 Cu at 2.44 Å.", "At a charge of −2 it or the atoms near it can rearrange, but the best such structure that was found misses being stable by 0.23 eV where it comes nearest: it has 2 Cu at 2.58 to 2.62 Å and 2 Al at 2.61 Å, where Se had 2 Al at 2.43 Å and 2 Cu at 2.44 Å, and one Cu atom has moved 1.4 Å off its site.", "These energies put the crystal 16 meV per atom above its competing phases of other formulas, which is within the functional's error, so it is taken as level with them, which narrows the chemical potentials' range or fixes them.", "At a charge of −2 at least one starting structure didn't settle, or rearranged the whole cell, and is left out."], "on_the_method": {"known_error": "This sort of defect wasn't checked systematically, but donors' levels deeper than 0.1 eV were 0.4 eV from measured ones on average, and anion vacancies' 0.6 eV; formation energies were 0.5 eV off for Schottky and Frenkel pairs, nearly all in halides, and a like calculation of neutral oxygen vacancies was 0.8 eV off."}}, "run_times": {"this_property": ["Our DFT code, r²SCAN single point (8 atoms, 60 k-points): 10 s on 4 vCPUs (Intel Xeon).", "Our DFT code, HSE06 single point with band energies (8 atoms, 60 k-points, bands at 3 k-points): 89 s on 16 vCPUs (Intel Xeon).", "Our DFT code, r²SCAN single point with band energies (8 atoms, 100 k-points, bands at 4 k-points): 20 s on 4 vCPUs (Intel Xeon).", "Our DFT code, r²SCAN DFPT Γ-point phonons, permittivity and Born charges with their ground state (8 atoms, 75 k-points, 320-point k-mesh for the density and further k-points of its own for the field's response): 83 s on 16 vCPUs (AMD EPYC).", "pydefect, finite-size charge corrections, 15 runs: 2 to 3 s each on 4 vCPUs (Intel Xeon), summing to 35 s.", "Its runs, timed or not, include those on the perfect crystal, and any on an element, but not those behind its hull of competing phases."]}}